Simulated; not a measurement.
{"property": "core-level binding energies and their shifts (XPS)", "surface": "hydroxylated hexagonal La₂O₃(0001), with 10.0 OH per nm²", "species": "AcOH (acetic acid), after a reaction on the surface. It is split into C2H3O2 (bonded to the surface's La) and H (bonded to the surface's O). Within the adsorbate 1 O–H bond opened. Within the slab 1 O–H bond opened and 1 O–H bond formed.", "structure_from": "r²SCAN+rVV10 in our DFT code relaxed it, after a search with a learned potential. That search was for the whole adsorbate and met this product on the way, so other products may lie lower, and the barrier to it wasn't calculated. In that functional it lies at -1.98 eV from the clean slab and the free adsorbate.", "series": ["Core levels of the products of the adsorption of AcOH on hydroxylated crystalline oxides, changing the oxide", "Core levels of the products of the adsorption of AcOH on hexagonal La₂O₃(0001), changing how the surface is ended"], "slab": "The slab was cut from the bulk crystal, with 2 layers of five planes, of which the lowest is held. Water was split on it, at places that were sought with the learned potential PET-MAD and ranked in r²SCAN+rVV10. Its top layer is an oxyhydroxide, with one OH in twelve buried. Its back is bare and relaxed. Here its cell has 62 O, 36 La, 16 H and 2 C in all, on 1.20 nm², which makes 0.83 of the added species per nm². The ending has many forms. This is the lowest that a search found in this cell, and an adsorbate may bring about a lower one. The clean face is metastable, as a rearranged form of a slab of 108 atoms lies about 0.2 eV lower in r²SCAN+rVV10.", "definition": "A binding energy is the energy that takes one electron out of that atom's core shell, with the other electrons relaxed and the nuclei held, as in the main line of an X-ray photoelectron spectrum (XPS). It counts from the clean face's vacuum level, with the substrate's own lines held where they are on the clean face, as spectra are aligned in practice. A measured spectrum counts from the sample's Fermi level, and so lies several eV lower, so it's the distances between the lines here, the substrate's included, that compare with one. A shift is this line less the other, so that a positive one is a higher binding energy. Its initial-state part is the change in the depth of the shell's Kohn–Sham level without a hole, and its final-state part is the rest, which is negative where the hole is better screened. Satellites, multiplets and vibrations are left out.", "method": "Plane-wave PAW DFT in VASP 6.6.1, in r²SCAN, HSE06 and PBEsol, all on that one structure, with a cutoff of 450 eV, real-space projectors, Gaussian smearing of 0.05 eV, the Γ point, and the Coulomb kernel cut off across the vacuum. The PAW files are O, La, H and C. Each energy is the difference of two self-consistent total energies, with and without the hole (ΔSCF). The hole is spherical and has no spin, and the rest of the core is frozen. The runs have no spin. The electron leaves the slab. Our own classical correction turns the thin slab, with a hole in every cell, into a thick solid with one hole. It treats the hole as a charge in a layered dielectric (after Komsa and Pasquarello, Phys. Rev. Lett. 110, 095505, 2013), whose permittivity is the slab's own answer to a field in r²SCAN. With a hole the bands' fillings are held, with few or no empty bands, so VASP's warnings of too few bands and of their order are expected. The energy is minimised until a step gains under 3 meV, or for at most 16 steps (twice, if those still gain over 30), in PBEsol from the ground state's orbitals, and then in each other functional from the last one's. That aims at the state which grows out of the ground state, though where the hole pulls an empty level down, electrons can drift into it. Charges are Bader's, from critic2, and count the hole's own. They're only a rough guide to a shift, since a hole makes its atom's basin swell, and the border between two atoms of one element moves easily. So a species' gain of Bader electrons overstates what the hole draws from the slab, most of all where its atom is bonded to the surface. A bond here is a distance within about 0.4 Å of the sum of two covalent radii.", "scale": "The calculation gives only differences, so each functional is made to match one measured line of each element, which no shift depends on: O 1s at 539.9 eV in H2O gas (as given by Ozaki et al., 2016); C 1s at 290.84 eV in CH4 gas (as given by Wang and Chong, 2025).", "known_errors": "Our lab check was on OH, water and small molecules on oxides, half of them on TiO₂. r²SCAN missed 14 measured shifts between two lines of one element in one sample by 0.30 eV on average, or 11% of their mean size (HSE06 by 0.31 eV and PBEsol by 0.29 eV), and by 1.1 at most, and had the right sign in 14 of the 14 of 0.2 eV or more. It missed 4 distances between lines of unlike elements by 0.34 eV on average, or 0.16% (HSE06 by 0.26 eV and PBEsol by 0.53 eV), and by 0.5 at most. That met our own marks. It had no case like this one, with such a species on this sort of substrate, so these values' errors may be larger. On the molecules by which we chose the PAW files, r²SCAN's shifts differed on average from those of all-electron PySCF, whose whole core relaxes, by 0.03 eV for O (2%; 8 molecules; 0.05 eV in the final-state part alone) and 0.05 eV for C (1%; 10 molecules; 0.03 eV in the final-state part alone). In tests on a few insulators and semiconductors, a line moved by 0.03 eV on average and 0.16 at most with the holes twice as far apart, at the same coverage (21 holes, in PBEsol); by 0.03 eV on average and 0.10 at most with a thicker slab (9 holes, in PBEsol); by 0.01 eV on average and 0.08 at most with a finer k-mesh (15 holes, in PBEsol); by 0.03 eV on average and 0.13 at most with a cutoff of 600 eV and exact projectors (9 holes, in r²SCAN). Between our thin slabs of one compound, the distance of the substrate's own lines from each other varies by up to about 0.4 eV (0.7 in SrTiO₃). No shift of a surface species from a free molecule was checked against measurements, and such a one also has the error of the face's vacuum level. The lines are for this coverage, and include the field of the species in the other cells. In three PBEsol tests outside metals, a quarter of the coverage moved a line by 0.14 to 0.37 eV, or 14 to 27% of the species' change to the vacuum level. A line also depends on its structure: bonds 0.02 Å shorter moved one molecule's Hf 4f by 0.22 eV.", "not_calculated": "La's line, which charge transfer splits in two.", "substrate": {"about": "Its own lines are of a hole on one atom near the clean slab's middle, which is only 6 Å under its outermost atoms, moved by their initial-state shifts to the mean of that element's atoms there.", "doubt": "The energy of the hole in O was slow to settle, so such a line, and the shifts from it, are less sure.", "binding_energy_eV": {"O 1s": {"r²SCAN": 532.08, "HSE06": 532.0, "PBEsol": 532.34}}, "standard_deviation_of_those_atoms'_levels_in_r²SCAN_eV": {"O": 0.11}, "electronic_permittivity_in_the_slab's_middle_in_r²SCAN": 4.2, "change_of_the_vacuum_level_from_the_clean_face's_in_r²SCAN_eV": 0.41}, "lines": [{"line": "O 1s", "atom": "O1", "which_is": "O in C2H3O2, bonded to C, and to La of the surface", "atoms_like_it_with_itself": 2, "bond_lengths_ang": {"C": [1.26], "surface La": [2.71]}, "hydrogen_bonds": ["accepted from O, 1.94 Å from the H"], "height_over_the_clean_face's_outermost_heavy_atom_ang": 0.9, "doubt": "Its energy was slow to settle, as La₂O₃'s is without a hole too, and so is a little less sure.", "binding_energy_eV": {"r²SCAN": 535.35, "HSE06": 535.31, "PBEsol": 535.43}, "shifts": [{"from": "the substrate's own line", "eV": {"r²SCAN": 3.27, "HSE06": 3.31, "PBEsol": 3.09}, "initial-state_part_in_r²SCAN_eV": 1.74, "final-state_part_in_r²SCAN_eV": 1.53}, {"from": "free AcOH's O bonded to C", "eV": {"r²SCAN": -2.84, "HSE06": -2.88, "PBEsol": -2.83}, "initial-state_part_in_r²SCAN_eV": -1.06, "final-state_part_in_r²SCAN_eV": -1.78}], "in_r²SCAN": {"bader_charge_without_and_with_the_hole_e": [-1.29, -0.74], "species'_gain_of_bader_electrons_with_the_hole": 0.15, "correction_for_the_hole's_images_already_included_eV": 3.21}}, {"line": "C 1s", "atom": "C2", "which_is": "C in C2H3O2, bonded to 2 O and C", "atoms_like_it_with_itself": 1, "bond_lengths_ang": {"O": [1.26, 1.26], "C": [1.51]}, "height_over_the_clean_face's_outermost_heavy_atom_ang": 1.3, "doubt": "Its energy was slow to settle, as La₂O₃'s is without a hole too, and so is a little less sure.", "binding_energy_eV": {"r²SCAN": 292.39, "HSE06": 292.63, "PBEsol": 292.31}, "shifts": [{"from": "free AcOH's C bonded to 2 O and C", "eV": {"r²SCAN": -2.87, "HSE06": -2.84, "PBEsol": -2.86}, "initial-state_part_in_r²SCAN_eV": -1.11, "final-state_part_in_r²SCAN_eV": -1.76}], "in_r²SCAN": {"bader_charge_without_and_with_the_hole_e": [1.69, 0.47], "species'_gain_of_bader_electrons_with_the_hole": 0.18, "correction_for_the_hole's_images_already_included_eV": 3.25}}, {"line": "C 1s", "atom": "C3", "which_is": "C in C2H3O2, bonded to 3 H and C", "atoms_like_it_with_itself": 1, "bond_lengths_ang": {"H": [1.09, 1.09, 1.1], "C": [1.51]}, "height_over_the_clean_face's_outermost_heavy_atom_ang": 2.5, "doubt": "Its energy was slow to settle, as La₂O₃'s is without a hole too, and so is a little less sure.", "binding_energy_eV": {"r²SCAN": 289.42, "HSE06": 289.48, "PBEsol": 289.38}, "shifts": [{"from": "free AcOH's C bonded to 3 H and C", "eV": {"r²SCAN": -2.16, "HSE06": -2.13, "PBEsol": -2.18}, "initial-state_part_in_r²SCAN_eV": -0.92, "final-state_part_in_r²SCAN_eV": -1.24}], "in_r²SCAN": {"bader_charge_without_and_with_the_hole_e": [-0.08, -1.09], "species'_gain_of_bader_electrons_with_the_hole": 0.1, "correction_for_the_hole's_images_already_included_eV": 3.48}}, {"line": "O 1s", "atom": "O4", "which_is": "surface O bonded to 2 H and 2 La", "atoms_like_it_with_itself": 1, "bond_lengths_ang": {"H": [0.98, 1.01], "La": [2.61, 3.08]}, "hydrogen_bonds": ["donated to O, 1.56 Å from the H", "donated to O, 1.89 Å from the H"], "height_over_the_clean_face's_outermost_heavy_atom_ang": 0.3, "doubt": "Its energy was slow to settle, as La₂O₃'s is without a hole too, and so is a little less sure.", "binding_energy_eV": {"r²SCAN": 536.12, "HSE06": 536.12, "PBEsol": 536.01}, "shifts": [{"from": "the substrate's own line", "eV": {"r²SCAN": 4.04, "HSE06": 4.11, "PBEsol": 3.67}, "initial-state_part_in_r²SCAN_eV": 2.07, "final-state_part_in_r²SCAN_eV": 1.97}], "in_r²SCAN": {"bader_charge_without_and_with_the_hole_e": [-1.38, -0.87], "correction_for_the_hole's_images_already_included_eV": 3.04}}], "agreement_of_the_functionals": {"shifts_whose_sign_they_agree_on": 5, "shifts_whose_sign_they_disagree_on": 0, "their_mean_span": "0.16 eV, or 5% of the shifts' mean size"}, "clean_face's_top_atoms'_binding_energies_in_r²SCAN_eV": ["O bonded to H and 2 La, 0.0 Å deep: 534.17", "O bonded to H and 3 La, 0.3 Å deep: 534.66", "O bonded to 4 La, 2.4 Å deep: 532.16", "O bonded to 6 La, 3.3 Å deep: 531.82", "O bonded to 5 La, 3.2 Å deep: 531.90"], "structure": {"about": "In Å, with z along the outward normal. The atoms with lines are numbered, and the rest of the species and the slab's nearest atoms follow.", "cell_ang": [[11.786, 0.0, 0.0], [-5.893, 10.207, 0.0], [0.0, 0.0, 25.0]], "atoms": ["O1 0.00 0.00 0.00", "C2 1.15 0.29 0.43", "C3 1.23 1.16 1.67", "O4 -3.33 5.24 -0.57", "O 2.24 -0.07 -0.11", "H 1.20 2.20 1.34", "H 2.17 1.00 2.20", "H 0.38 1.00 2.32", "H -3.05 6.18 -0.61", "H -4.34 5.28 -0.49", "H -3.31 8.43 -0.81", "H -6.15 8.51 -0.90", "H -0.79 2.15 -0.31", "H 3.10 2.14 -0.29", "O -5.84 5.42 -0.93", "H -2.46 -0.82 -0.21", "La -2.64 3.70 -2.56", "La 3.31 0.37 -2.48", "H -4.70 2.97 -0.24", "H -0.70 4.79 -0.76", "H 4.79 -0.89 -0.22", "La -0.98 0.36 -2.50", "O -6.39 8.14 -1.77", "O -3.04 7.83 -1.53", "O -0.84 2.48 -1.21", "O 3.18 2.49 -1.18", "O -0.56 5.18 -1.63", "O -4.70 2.62 -1.14", "La -4.76 6.71 -2.87", "O -2.88 -0.76 -1.08", "H -6.38 6.05 -0.45", "O 5.16 -0.76 -1.10"]}, "run_times": ["the ground state of a slab in VASP, in PBEsol and then r²SCAN and then HSE06, with its answer to a field (116 atoms): 3,786 s on 16 vCPUs (AMD EPYC).", "a core hole of a slab in VASP, in PBEsol and then r²SCAN and then HSE06, 4 runs (116 atoms): 1,591 to 2,206 s each on 16 vCPUs (AMD EPYC, Intel Xeon)."]}